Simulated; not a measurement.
{"formula": "Hg3BeTe4", "space_group": "P-43m", "property": "Pockels effect", "method": {"name": "r²SCAN perturbation theory for χ⁽²⁾, the Raman tensors and the Born charges, and r²SCAN+rVV10 finite displacements for the vibrations at Γ, in a clamped cell at 0 K and at low optical frequency", "program": "The DFT code, with our own scripts for combining those by Veithen, Gonze and Ghosez's formula", "known_error": "The error of these figures isn't known, since our tests against measurement counted no such run."}, "notes": ["A direction in square brackets is a lattice vector's.", "If spin–orbit coupling, which this response leaves out, makes the real gap narrower than r²SCAN's is without it, the electrons' response is probably larger, and if it closes or inverts the gap these values don't hold.", "The remaining notes are on the crystal's structure and ground state.", "The ground state's two gaps alone don't show whether spin–orbit coupling has inverted the bands.", "Without spin–orbit coupling, a narrow gap in r²SCAN+rVV10 of a compound of Sb, Te, Hg or Tl can be too wide as well as too narrow.", "With spin–orbit coupling a gap in r²SCAN+rVV10 is usually too narrow, unless the bands are inverted, so it needn't be nearer the real one than the gap without."], "caution": "Some of these results are doubtful; see the notes after them.", "structure": {"cell": {"a": 6.295}, "sites": [["Hg", "3c", 0, 0.5, 0.5], ["Be", "1a", 0, 0, 0], ["Te", "4e", 0.227, 0.227, 0.227]], "relaxed_in": "r²SCAN+rVV10", "starting_structure": "a calculated one, made by putting other elements into a structure from the Materials Project or the Crystallography Open Database and relaxing it with the learned potential PET-OMat"}, "values": {"largest_r_pm_per_V": null, "largest_n3r_pm_per_V": null, "largest_n3r_over_the_permittivity_along_the_field_pm_per_V": null}, "ground_state": {"method": "r²SCAN+rVV10", "program": "dft", "energy_above_hull_meV_per_atom": 28, "magnetic_order": "none"}, "notes_on_the_results": {"notes": ["This run failed a check, so its figures are only in these notes, as calculated, and aren't given as values. In r²SCAN+rVV10 the least direct gap is only 0.52 eV, under our limit of 0.7 eV, below which a response of third order depends strongly on the gap, and may not be converged.", "The electrons' response keeps r²SCAN's own gap, which is about 0.5 eV on its k-mesh, though a mesh can miss the band edges. The cell is clamped, as above its acoustic resonances, so the part that a piezoelectric strain adds is left out.", "r in pm/V, with its electrons' and its ions' parts in brackets, and x, y and z along a, b and c: r₄₁ = −12.9 (−7.28, −5.62), and symmetry gives the rest.", "The largest coefficient for any polarisation of the light and direction of the field is 14.9 pm/V, for light polarised along [111] and a field along [111]. The clamped permittivity along that field is 18.8.", "Of that coefficient, taken as positive, the electrons give +8.41 pm/V and the ions +6.49. The ions' largest parts come from the vibrations at 35 cm⁻¹ (+6.09 pm/V, with its kinetic energy 66% on Hg and 31% on Te) and 107 cm⁻¹ (+1.38 pm/V, with 60% on Hg and 39% on Te).", "The electrons' refractive index n at low frequency is 3.400. A field E changes the refractive index n by −n³rE/2.", "The product n³r reaches 586 pm/V, for about the same light and field as r.", "The ratio of n³r to the clamped permittivity along the field reaches 31.2 pm/V, for about the same light and field as r."]}, "run_times": {"this_property": ["r²SCAN DFPT Raman tensors and χ⁽²⁾ with their ground state (8 atoms, 4×4×4 k-mesh, 9×9×9 k-mesh for the density and further k-points of its own for the field's response): 3.6 min on 16 vCPUs (AMD EPYC).", "r²SCAN+rVV10 finite-difference Γ-point phonons with their ground state (8 atoms, 256 k-points): 53 s on 16 vCPUs (AMD EPYC).", "r²SCAN DFPT permittivity and Born charges with their ground state (8 atoms, 256 k-points, further k-points of its own for the field's response): 38 s on 16 vCPUs (AMD EPYC).", "Together these used 82 vCPU-minutes."]}}